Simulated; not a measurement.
{"formula": "Ba2SrAs2", "space_group": "P2_1/c", "property": "infrared spectrum", "method": {"name": "r²SCAN+rVV10, from the harmonic vibrations at Γ and the Born charges, with the response to a field in r²SCAN", "program": "dft", "known_error": "In our tests of r²SCAN on 200 measured infrared and Raman lines of 41 crystals, half of the frequencies were within 1.6% and nine in ten within 7%, soft ones worst, but no intensity was compared with a measurement."}, "notes": ["By symmetry, the optical modes are 15Ag + 15Bg, seen in Raman spectra alone; and 14Au + 13Bu, seen in infrared spectra alone.", "Only a few kinds of bond are examined in naming a mode's motion, so it may also stretch others.", "The lines are at their harmonic, transverse frequencies. Stability away from Γ wasn't calculated. Intensities are areas, averaged over directions and for a mole of the formula as it's written. A relative one has the largest as 100, and is null where symmetry forbids the line. Brackets give the direction of the field that is absorbed. Only the main shares of the kinetic energy are given.", "The remaining notes are on the crystal's structure and ground state.", "The gap in r²SCAN+rVV10 is typically 20 to 30% too narrow, by our tests."], "caution": "The crystal's structure or ground state is in some doubt; see the notes after the results.", "values": {"infrared_active_lines": 27, "strongest_line_cm-1": 122, "its_intensity_km_per_mol": 226, "total_intensity_km_per_mol": 1151, "highest_polar_longitudinal_frequency_cm-1": 203, "lines": [{"frequency_cm-1": 31, "symmetry": "Bg", "relative_intensity": null, "raman_active": true, "kinetic_energy": "As 43%, Ba 42%"}, {"frequency_cm-1": 34, "symmetry": "Ag", "relative_intensity": null, "raman_active": true, "kinetic_energy": "Ba 72%, As 18%"}, {"frequency_cm-1": 38, "symmetry": "Au (∥ b)", "relative_intensity": 0, "raman_active": false, "kinetic_energy": "Ba 44%, As 38%, Sr 18%"}, {"frequency_cm-1": 41, "symmetry": "Bu (⊥ b)", "relative_intensity": 10, "raman_active": false, "kinetic_energy": "Ba 76%, As 18%"}, {"frequency_cm-1": 42, "symmetry": "Au (∥ b)", "relative_intensity": 2, "raman_active": false, "kinetic_energy": "Ba 65%, As 18%, Sr 17%"}, {"frequency_cm-1": 46, "symmetry": "Ag", "relative_intensity": null, "raman_active": true, "kinetic_energy": "Ba 72%, As 23%"}, {"frequency_cm-1": 48, "symmetry": "Bu (⊥ b)", "relative_intensity": 14, "raman_active": false, "kinetic_energy": "Ba 74%, As 17%"}, {"frequency_cm-1": 49, "symmetry": "Ag", "relative_intensity": null, "raman_active": true, "kinetic_energy": "Ba 98%"}, {"frequency_cm-1": 49, "symmetry": "Bg", "relative_intensity": null, "raman_active": true, "kinetic_energy": "Ba 84%"}, {"frequency_cm-1": 54, "symmetry": "Ag", "relative_intensity": null, "raman_active": true, "kinetic_energy": "Ba 54%, As 28%, Sr 17%"}, {"frequency_cm-1": 61, "symmetry": "Au (∥ b)", "relative_intensity": 4, "raman_active": false, "kinetic_energy": "Ba 67%, As 21%"}, {"frequency_cm-1": 61, "symmetry": "Bu (⊥ b)", "relative_intensity": 11, "raman_active": false, "kinetic_energy": "Ba 71%, As 19%"}, {"frequency_cm-1": 65, "symmetry": "Bg", "relative_intensity": null, "raman_active": true, "kinetic_energy": "Ba 82%"}, {"frequency_cm-1": 65, "symmetry": "Au (∥ b)", "relative_intensity": 0, "raman_active": false, "kinetic_energy": "Ba 79%"}, {"frequency_cm-1": 71, "symmetry": "Ag", "relative_intensity": null, "raman_active": true, "kinetic_energy": "Ba 62%, Sr 22%, As 17%"}, {"frequency_cm-1": 71, "symmetry": "Bu (⊥ b)", "relative_intensity": 15, "raman_active": false, "kinetic_energy": "Ba 73%, As 16%"}, {"frequency_cm-1": 75, "symmetry": "Bg", "relative_intensity": null, "raman_active": true, "kinetic_energy": "As 47%, Ba 29%, Sr 24%"}, {"frequency_cm-1": 77, "symmetry": "Bu (⊥ b)", "relative_intensity": 12, "raman_active": false, "kinetic_energy": "Ba 53%, As 27%, Sr 20%"}, {"frequency_cm-1": 78, "symmetry": "Ag", "relative_intensity": null, "raman_active": true, "kinetic_energy": "As 44%, Ba 43%"}, {"frequency_cm-1": 80, "symmetry": "Bg", "relative_intensity": null, "raman_active": true, "kinetic_energy": "Ba 79%, As 16%"}, {"frequency_cm-1": 80, "symmetry": "Ag", "relative_intensity": null, "raman_active": true, "kinetic_energy": "Ba 88%"}, {"frequency_cm-1": 83, "symmetry": "Au (∥ b)", "relative_intensity": 0, "raman_active": false, "kinetic_energy": "Ba 50%, As 28%, Sr 22%"}, {"frequency_cm-1": 85, "symmetry": "Au (∥ b)", "relative_intensity": 12, "raman_active": false, "kinetic_energy": "Ba 48%, As 36%, Sr 16%"}, {"frequency_cm-1": 86, "symmetry": "Bg", "relative_intensity": null, "raman_active": true, "kinetic_energy": "Ba 72%"}, {"frequency_cm-1": 90, "symmetry": "Bu (⊥ b)", "relative_intensity": 5, "raman_active": false, "kinetic_energy": "Ba 87%"}, {"frequency_cm-1": 90, "symmetry": "Bg", "relative_intensity": null, "raman_active": true, "kinetic_energy": "Ba 50%, As 43%"}, {"frequency_cm-1": 95, "symmetry": "Ag", "relative_intensity": null, "raman_active": true, "kinetic_energy": "As 51%, Sr 29%, Ba 20%"}, {"frequency_cm-1": 98, "symmetry": "Ag", "relative_intensity": null, "raman_active": true, "kinetic_energy": "Sr 35%, Ba 34%, As 31%"}, {"frequency_cm-1": 98, "symmetry": "Au (∥ b)", "relative_intensity": 13, "raman_active": false, "kinetic_energy": "As 49%, Ba 40%"}, {"frequency_cm-1": 103, "symmetry": "Bg", "relative_intensity": null, "raman_active": true, "kinetic_energy": "Ba 67%, As 22%"}, {"frequency_cm-1": 105, "symmetry": "Bu (⊥ b)", "relative_intensity": 11, "raman_active": false, "kinetic_energy": "Sr 43%, As 42%, Ba 16%"}, {"frequency_cm-1": 109, "symmetry": "Au (∥ b)", "relative_intensity": 50, "raman_active": false, "kinetic_energy": "Ba 55%, As 42%"}, {"frequency_cm-1": 110, "symmetry": "Bg", "relative_intensity": null, "raman_active": true, "kinetic_energy": "As 36%, Ba 34%, Sr 30%"}, {"frequency_cm-1": 116, "symmetry": "Ag", "relative_intensity": null, "raman_active": true, "kinetic_energy": "As 78%"}, {"frequency_cm-1": 119, "symmetry": "Bg", "relative_intensity": null, "raman_active": true, "kinetic_energy": "As 66%, Ba 32%"}, {"frequency_cm-1": 122, "symmetry": "Au (∥ b)", "relative_intensity": 0, "raman_active": false, "kinetic_energy": "Ba 53%, As 45%"}, {"frequency_cm-1": 122, "symmetry": "Bu (⊥ b)", "relative_intensity": 100, "raman_active": false, "kinetic_energy": "As 71%, Ba 20%"}, {"frequency_cm-1": 125, "symmetry": "Ag", "relative_intensity": null, "raman_active": true, "kinetic_energy": "As 76%, Ba 21%"}, {"frequency_cm-1": 125, "symmetry": "Au (∥ b)", "relative_intensity": 5, "raman_active": false, "kinetic_energy": "As 74%, Ba 17%"}, {"frequency_cm-1": 127, "symmetry": "Bu (⊥ b)", "relative_intensity": 39, "raman_active": false, "kinetic_energy": "As 84%"}, {"frequency_cm-1": 128, "symmetry": "Au (∥ b)", "relative_intensity": 15, "raman_active": false, "kinetic_energy": "As 66%, Ba 18%, Sr 16%"}, {"frequency_cm-1": 131, "symmetry": "Ag", "relative_intensity": null, "raman_active": true, "kinetic_energy": "As 62%, Sr 21%, Ba 17%"}, {"frequency_cm-1": 139, "symmetry": "Bg", "relative_intensity": null, "raman_active": true, "kinetic_energy": "As 53%, Sr 34%"}, {"frequency_cm-1": 140, "symmetry": "Bg", "relative_intensity": null, "raman_active": true, "kinetic_energy": "As 83%"}, {"frequency_cm-1": 145, "symmetry": "Ag", "relative_intensity": null, "raman_active": true, "kinetic_energy": "As 66%, Sr 30%", "motion": "stretches Sr–As"}, {"frequency_cm-1": 146, "symmetry": "Bu (⊥ b)", "relative_intensity": 44, "raman_active": false, "kinetic_energy": "As 76%, Sr 18%", "motion": "stretches Sr–As"}, {"frequency_cm-1": 150, "symmetry": "Au (∥ b)", "relative_intensity": 1, "raman_active": false, "kinetic_energy": "As 52%, Sr 41%", "motion": "stretches Sr–As"}, {"frequency_cm-1": 151, "symmetry": "Bu (⊥ b)", "relative_intensity": 52, "raman_active": false, "kinetic_energy": "As 58%, Sr 41%", "motion": "stretches Sr–As"}, {"frequency_cm-1": 152, "symmetry": "Bg", "relative_intensity": null, "raman_active": true, "kinetic_energy": "As 86%", "motion": "stretches Sr–As"}, {"frequency_cm-1": 155, "symmetry": "Au (∥ b)", "relative_intensity": 11, "raman_active": false, "kinetic_energy": "Sr 59%, As 38%", "motion": "stretches Sr–As"}, {"frequency_cm-1": 161, "symmetry": "Bg", "relative_intensity": null, "raman_active": true, "kinetic_energy": "Sr 70%, As 27%", "motion": "stretches Sr–As"}, {"frequency_cm-1": 163, "symmetry": "Bu (⊥ b)", "relative_intensity": 5, "raman_active": false, "kinetic_energy": "As 47%, Sr 46%", "motion": "stretches Sr–As"}, {"frequency_cm-1": 164, "symmetry": "Ag", "relative_intensity": null, "raman_active": true, "kinetic_energy": "As 52%, Sr 41%", "motion": "stretches Sr–As"}, {"frequency_cm-1": 178, "symmetry": "Bu (⊥ b)", "relative_intensity": 26, "raman_active": false, "kinetic_energy": "As 57%, Sr 42%", "motion": "stretches Sr–As"}, {"frequency_cm-1": 180, "symmetry": "Bg", "relative_intensity": null, "raman_active": true, "kinetic_energy": "As 52%, Sr 45%", "motion": "stretches Sr–As"}, {"frequency_cm-1": 184, "symmetry": "Au (∥ b)", "relative_intensity": 53, "raman_active": false, "kinetic_energy": "As 50%, Sr 49%", "motion": "stretches Sr–As"}, {"frequency_cm-1": 190, "symmetry": "Ag", "relative_intensity": null, "raman_active": true, "kinetic_energy": "Sr 53%, As 47%", "motion": "stretches Sr–As"}]}, "structure": {"cell": {"a": 10.569, "b": 8.391, "c": 8.432, "beta": 84.67}, "sites": [["Ba", "4e", 0.0725, 0.2246, 0.4692], ["Ba", "4e", 0.3047, 0.6908, 0.5372], ["Sr", "4e", 0.3799, 0.1133, 0.6658], ["As", "4e", 0.1257, 0.5596, 0.2636], ["As", "4e", 0.372, 0.0625, 0.3067]], "relaxed_in": "r²SCAN+rVV10", "starting_structure": "a calculated one from the Alexandria database"}, "ground_state": {"method": "r²SCAN+rVV10", "program": "dft", "energy_above_hull_meV_per_atom": 38, "magnetic_order": "none"}, "notes_on_the_results": {"notes": ["The Born charges, as means over directions and each element's atoms, are 2.41 for Ba, 1.63 for Sr and −3.22 for As.", "The remaining notes are on the crystal's structure and ground state.", "The crystal's relaxation moved far from the starting structure."]}, "run_times": {"this_property": ["r²SCAN+rVV10 finite-difference Γ-point phonons with their ground state (20 atoms, 24 k-points): 6.5 min on 16 vCPUs (Intel Xeon).", "r²SCAN DFPT permittivity and Born charges with their ground state (20 atoms, 24 k-points, further k-points of its own for the field's response): 2.1 min on 16 vCPUs (Intel Xeon).", "Together these used 2.3 vCPU-hours."]}}